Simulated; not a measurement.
{"formula": "SrZn13", "space_group": "Fm-3c", "property": "electric field gradients and quadrupole couplings", "method": {"name": "r²SCAN", "program": "dft", "known_error": "In our tests on 74 crystals, 83 quadrupole couplings of various elements lay typically 10% from the measured ones, and within 25% four times in five, though small ones can be far off."}, "notes": ["The gradients are for atoms at rest. Vzz is the tensor's principal value of largest size. A coupling is the size of eQVzz/h, for the isotope's tabulated quadrupole moment Q (Stone, IAEA, INDC(NDS)-0833, 2021). A site's number counts its element's sites in the structure's order."], "values": {"sites": {"Sr": {"Vzz_1e21_V_per_m2": 0.0}, "Zn1": {"Vzz_1e21_V_per_m2": 0.0}, "Zn2": {"Vzz_1e21_V_per_m2": -1.88, "asymmetry": 0.53, "Vzz_axis": "at 28° to its shortest bond (to Zn)", "isotope": "67Zn", "quadrupole_coupling_size_MHz": 5.54, "highest_NQR_line_MHz": 1.58}}}, "structure": {"cell": {"a": 12.094}, "sites": [["Sr", "8a", 0.25, 0.25, 0.25], ["Zn", "8b", 0, 0, 0], ["Zn", "96i", 0, 0.1198, 0.1791]], "relaxed_in": "r²SCAN", "starting_structure": "a measured one from the Crystallography Open Database"}, "ground_state": {"method": "r²SCAN", "program": "dft", "energy_above_hull_meV_per_atom": 2, "magnetic_order": "none"}, "run_times": {"this_property": ["r²SCAN single point with electric field gradients (28 atoms, 6×6×6 k-mesh): 13 s on 16 vCPUs (AMD EPYC).", "r²SCAN single point with electric field gradients (28 atoms, 5×5×5 k-mesh): 20 s on 4 vCPUs (AMD EPYC).", "Together these used 4.8 vCPU-minutes."]}}